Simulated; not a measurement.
{"formula": "Li6NBr3", "space_group": "Ibca", "property": "refractive index and optical absorption", "method": {"name": "r²SCAN by independent particles, moved to HSE06's gap, without excitons, local fields, phonons or spin–orbit coupling", "program": "dft", "known_error": "In our tests on 54 crystals with direct gaps over 1.2 eV, it missed the refractive index measured below the gap by 3% on average, while Abbe numbers were about a quarter too high, and absorption near the edge was often only half the measured."}, "notes": ["The onsets share the error of HSE06's gap. In our tests on 150 semiconductors to which it gave 1 to 4 eV, HSE06 missed the measured gap by 0.3 eV on average, and was up to about 1 eV too narrow in ionic ones.", "The remaining notes are on the crystal's structure and ground state.", "The gap in r²SCAN is typically 20 to 30% too narrow, by our tests."], "structure": {"cell": {"a": 11.409, "b": 11.508, "c": 22.569}, "sites": [["Li", "16f", 0.0649, 0.1058, 0.0578], ["Li", "16f", 0.1066, 0.1114, 0.4646], ["Li", "16f", 0.1123, 0.0667, 0.9465], ["Li", "16f", 0.1358, 0.142, 0.2191], ["Li", "16f", 0.1462, 0.1792, 0.8067], ["Li", "16f", 0.1839, 0.1442, 0.6934], ["N", "8a", 0, 0, 0], ["N", "8b", 0.25, 0.25, 0.25], ["Br", "8c", 0.4713, 0, 0.25], ["Br", "8d", 0.25, 0.2306, 0], ["Br", "8e", 0, 0.25, 0.1368], ["Br", "8e", 0, 0.25, 0.3857], ["Br", "16f", 0.231, 0.0102, 0.127]], "relaxed_in": "r²SCAN", "starting_structure": "a calculated one from the Materials Project"}, "values": {"refractive_index_at_long_wavelengths": 1.8, "electronic_permittivity": 3.24, "refractive_index_at_589_nm": 1.86, "refractive_index_at_589_nm_by_polarisation": {"along a": 1.87, "along b": 1.86, "along c": 1.84}, "birefringence_at_long_wavelengths": 0.017, "birefringence_at_589_nm": 0.026, "abbe_number": 19, "onset_of_direct_absorption_at_1_per_μm_eV": 3.57, "onset_above_band_gap_eV": 0.09, "onset_of_direct_absorption_at_10_per_μm_eV": 4.24, "direct_absorption_at_589_nm_per_μm": 0, "efficiency_of_an_ideal_solar_cell_0.5_μm_thick_by_direct_absorption_percent": 1.0}, "ground_state": {"method": "r²SCAN", "program": "dft", "energy_above_hull_meV_per_atom": 8, "magnetic_order": "none"}, "notes_on_the_results": {"notes": ["Every transition is moved up by 0.59 eV, which makes the least direct gap 3.49 eV, as in HSE06. That is also its band gap.", "The transition across r²SCAN's least direct gap, at Γ, is weak: its Kane energy 2|p|²/m is 0.97 eV, as a mean over polarisations (1.2 along a, 1.7 along b and 0.00 along c). That is summed over the 3 transitions within about 0.03 eV of the lowest. The first transition at that point whose mean Kane energy is 1 eV or more lies 0.12 eV higher.", "Some polarisation reaches 1 per μm at 3.53 eV, and at 3.70 eV all of them do, a spread of 0.17 eV. By axis, it is first reached at 3.55 eV along a, 3.53 eV along b and 3.70 eV along c.", "Up to 10 eV, the mean ε₂, smoothed by 0.1 eV, has peaks of 2.1 at 5.5 eV and 3.9 at 8.6 eV."]}, "run_times": {"this_property": ["HSE06 single point with band energies (80 atoms, 4 k-points, bands at 3 k-points): 45 s on 32 vCPUs (AMD EPYC).", "r²SCAN single point with independent-particle optics (80 atoms, 16 k-points, 464 bands, k·p interpolation between the k-points): 1.9 min on 16 vCPUs (AMD EPYC).", "r²SCAN single point with independent-particle optics (80 atoms, 16 k-points, 1 k-point for the optics, 138 empty bands): 46 s on 16 vCPUs (AMD EPYC).", "Together these used 66 vCPU-minutes."]}}